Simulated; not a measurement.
{"formula": "ZnIn2SnAs4", "space_group": "I-42m", "property": "Seebeck coefficient against doping and temperature", "of": {"carriers": "holes"}, "method": {"name": "Boltzmann equation at a constant relaxation time, on HSE06's bands with spin–orbit coupling, as our own script fitted them to its levels and r²SCAN's", "program": "The DFT code and BoltzTraP2 26.3.1", "known_error": "In our tests on five undoped semimetals at 300 K, it had the wrong sign in two, and missed the measured coefficients by 8 to 79 μV/K, while it gave another, Fe₂VAl, a false gap of about 1 eV. In later tests with the DFT code on ScAs and WSi₂, whose bands overlap by over 1 eV, it had the right signs, and missed their small coefficients by up to 7 μV/K. In our tests on 16 doped crystals with gaps under 1 eV in r²SCAN, it missed 66 measured coefficients by 20 μV/K in the median, and nine in ten by under 70."}, "notes": ["BoltzTraP2 interpolated the bands from 134 k-points that symmetry leaves distinct, and misses further points near the edges by about 1 meV.", "The undoped values hang on the gap, and the coefficient above all on the assumption that electrons and holes have the same relaxation time. At 300 and 600 K they hold only for a perfect crystal, since a real one's defects can outnumber so few carriers. At 300 K the coefficient can be tens of μV/K off, since the sums count no state over 18 kT from the Fermi level.", "Each mass is that of one parabolic band with as many holes and the same conductivity or Seebeck coefficient. Those are of the holes alone, and count the undoped crystal's own among them.", "The values without an axis are for grains of all orientations side by side.", "While one sign of carrier conducts, the coefficient depends on how the relaxation time changes with energy, and not on its length. The second set of values has scattering in proportion to the density of states, which in doped crystals missed measurements by more, nearly always falling short, and sometimes had the wrong sign.", "Doping only moves the Fermi level in the static crystal's bands, which is crude at 10²¹ per cm³. Phonon drag and polarons are left out, and whether the crystal can be so doped or so heated isn't calculated.", "The remaining notes are on the crystal's structure and ground state.", "The ground state's two gaps alone don't show whether spin–orbit coupling has inverted the bands.", "With spin–orbit coupling a gap in r²SCAN+rVV10 is usually too narrow, unless the bands are inverted, so it needn't be nearer the real one than the gap without."], "caution": "The crystal's structure or ground state is in some doubt; see the notes after the results.", "values": {"net_doping_per_cm3": [1e+18, 1e+19, 1e+20, 1e+21], "seebeck_coefficient_microvolt_per_K": {"300 K": [425, 239, 96, 38], "600 K": [528, 348, 176, 72], "900 K": [106, 408, 237, 102]}, "seebeck_coefficient_with_scattering_by_density_of_states_microvolt_per_K": {"300 K": [311, 152, 48, 19], "600 K": [-3, 249, 103, 36], "900 K": [-320, -50, 145, 53]}, "seebeck_coefficient_by_axis_microvolt_per_K": {"a": {"300 K": [423, 238, 96, 38], "600 K": [527, 348, 176, 73], "900 K": [102, 408, 237, 102]}, "c": {"300 K": [429, 240, 97, 36], "600 K": [529, 349, 176, 69], "900 K": [116, 408, 236, 100]}}, "conductivity_over_relaxation_time_1e18_per_ohm_m_s": {"300 K": [0.068, 0.66, 5.9, 52], "600 K": [0.061, 0.6, 5.7, 52], "900 K": [0.13, 0.58, 5.6, 52]}, "conductivity_over_relaxation_time_by_axis_1e18_per_ohm_m_s": {"a": {"300 K": [0.069, 0.66, 6.0, 53], "600 K": [0.062, 0.61, 5.8, 53], "900 K": [0.13, 0.58, 5.6, 53]}, "c": {"300 K": [0.065, 0.64, 5.8, 51], "600 K": [0.06, 0.59, 5.6, 50], "900 K": [0.12, 0.56, 5.4, 50]}}, "undoped_seebeck_coefficient_microvolt_per_K": {"300 K": -676, "600 K": -329, "900 K": -210}, "undoped_seebeck_coefficient_with_scattering_by_density_of_states_microvolt_per_K": {"300 K": -813, "600 K": -387, "900 K": -246}, "undoped_seebeck_coefficient_by_axis_microvolt_per_K": {"a": {"300 K": -678, "600 K": -331, "900 K": -212}, "c": {"300 K": -671, "600 K": -324, "900 K": -206}}, "undoped_conductivity_over_relaxation_time_1e18_per_ohm_m_s": {"300 K": 5.9e-05, "600 K": 0.022, "900 K": 0.19}, "undoped_conductivity_over_relaxation_time_by_axis_1e18_per_ohm_m_s": {"a": {"300 K": 6.1e-05, "600 K": 0.022, "900 K": 0.2}, "c": {"300 K": 5.5e-05, "600 K": 0.021, "900 K": 0.18}}, "undoped_carriers_of_each_sign_per_cm3": {"300 K": 82000000000000.0, "600 K": 3.6e+16, "900 K": 3.9e+17}, "fermi_level_below_the_valence_band_top_eV": {"300 K": [-0.05, 0.02, 0.12, 0.4], "600 K": [-0.18, -0.05, 0.1, 0.39], "900 K": [-0.32, -0.15, 0.05, 0.38]}, "conductivity_mass_in_electron_masses": {"300 K": [0.42, 0.43, 0.48, 0.54], "600 K": [0.47, 0.47, 0.49, 0.54], "900 K": [0.49, 0.49, 0.51, 0.54]}, "seebeck_mass_in_electron_masses": {"300 K": [0.59, 0.62, 0.74, 1.3], "600 K": [0.74, 0.75, 0.84, 1.2], "900 K": [0.87, 0.88, 0.94, 1.2]}, "highest_power_factor_over_relaxation_time_1e10_W_per_m_K2_s": {"300 K": 7.4, "600 K": 27, "900 K": 54}, "doping_at_that_power_factor_per_cm3": {"300 K": 1e+21, "600 K": 1e+21, "900 K": 1e+21}, "seebeck_coefficient_at_that_power_factor_microvolt_per_K": {"300 K": 38, "600 K": 72, "900 K": 102}, "with_a_coefficient_of_at_least_100_microvolt_per_K": {"highest_power_factor_over_relaxation_time_1e10_W_per_m_K2_s": {"300 K": 5.4, "600 K": 24}, "doping_at_that_power_factor_per_cm3": {"300 K": 9e+19, "600 K": 4e+20}, "seebeck_coefficient_at_that_power_factor_microvolt_per_K": {"300 K": 101, "600 K": 101}}, "gap_of_these_bands_eV": 0.49}, "structure": {"cell": {"a": 5.955, "c": 11.964}, "sites": [["Zn", "2a", 0, 0, 0], ["In", "4d", 0, 0.5, 0.25], ["Sn", "2b", 0, 0, 0.5], ["As", "8i", 0.2389, 0.2389, 0.1193]], "relaxed_in": "r²SCAN+rVV10", "starting_structure": "a calculated one from the Materials Project"}, "ground_state": {"method": "r²SCAN+rVV10", "program": "dft", "energy_above_hull_meV_per_atom": 6, "magnetic_order": "none"}, "notes_on_the_results": {"notes": ["The bands are r²SCAN's, corrected by a fit to HSE06's own levels at 39 k-points. Near the edges the fit misses a point that is left out of it by about 1 meV, on average.", "The bands have a gap of 0.49 eV, against a gap of 0.13 eV in r²SCAN with spin–orbit coupling. HSE06 was made self-consistent on a thin k-mesh, which can widen a narrow gap by about 0.05 eV.", "Within 0.3 eV of their top, the valence bands have maxima at Γ (one valley) and at Γ (one valley, 0.03 eV lower).", "The undoped crystal's own electrons and holes change the coefficient by 10 μV/K or more up to 10¹⁸ per cm³ at 600 K and up to 10¹⁹ at 900 K, and the second set's often at heavier doping and lower temperature too. Those values hang on the gap, and on giving electrons and holes the same relaxation time.", "The highest power factor is sought among the dopings of 10¹⁷ to 10²¹ per cm³ that give the coefficient the carriers' own sign, and leave the Fermi level within 0.5 eV of the gap. At 300, 600 and 900 K it is still rising at one of those limits. At 300 and 600 K its coefficient is under 100 μV/K in size, so the carriers' own conduction of heat would leave a poor thermoelectric.", "The remaining notes are on the crystal's structure and ground state.", "In r²SCAN+rVV10, a gap as narrow as this crystal's is often half the real one, or less."]}, "run_times": {"this_property": ["r²SCAN single point, 2 runs (8 atoms): 8 s (75 k-points) and 13 s (200 k-points) on 4 vCPUs (AMD EPYC).", "r²SCAN single point with band energies, 3 runs (8 atoms, 147 k-points): from 9 s (bands at 3 k-points) to 20 s (bands at 70 k-points) on 4 vCPUs (AMD EPYC), summing to 42 s.", "r²SCAN+SOC single point with band energies, 6 runs (8 atoms, 5×5×5 k-mesh): from 13 s (bands at 4 k-points) to 32 s (bands at 57 k-points) on 16 vCPUs (AMD EPYC), summing to 2.0 min.", "Gaussian-process model of a hybrid's correction to the bands, 3 runs: 1 to 2 s each on 4 vCPUs (Intel Xeon), summing to 4 s.", "HSE06+SOC single point with band energies, 2 runs (8 atoms, 16 k-points, light settings): 3.3 min (bands at 15 k-points) and 3.5 min (bands at 19 k-points) on 16 vCPUs (AMD EPYC).", "BoltzTraP2, band interpolation and Boltzmann transport (8 atoms, 8 bands, 134 irreducible k-points): 7 s on 4 vCPUs (Intel Xeon).", "BoltzTraP2, band interpolation and search for valleys (8 atoms, 8 bands, 134 irreducible k-points): 10 s on 4 vCPUs (Intel Xeon).", "Together these used 2.5 vCPU-hours."]}}